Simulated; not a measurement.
{"formula": "LiNiOF2", "space_group": "P2_1/c", "property": "effective masses", "method": {"name": "r²SCAN+U without spin–orbit coupling or phonons, as the bare bands' conductivity masses, averaged over each edge's carriers at 300 K", "program": "The DFT code and BoltzTraP2 26.3.1"}, "notes": ["A carrier's mass is the harmonic mean over directions.", "The distance to the next band is the least at one k-point, among the states within 0.1 eV of the edge.", "The masses are averaged over magnetic domains.", "The moments are held in their order, which a real crystal may have lost at 300 K. Another order, even of nearly the same energy, can halve or double a heavy mass.", "Values are capped at 50 mₑ. A heavier mass is only rough, and the interpolation's noise can make it far too light.", "These masses can depend strongly on the U, and with the same U two codes differed by a quarter in one of our tests. Real carriers in such a crystal may hop as small polarons, which are left out.", "The remaining notes are on the crystal's structure and ground state.", "In our tests on five chlorides and bromides, the gap in r²SCAN with a U was up to 1.5 eV too narrow. We have tested no fluoride, whose gap may be several eV too narrow.", "r²SCAN+U can choose the wrong magnetic order, or give one to a crystal that really has none."], "caution": "Some of these results are doubtful; see the notes after them.", "values": {"electron_mass_mₑ": 5.6, "electron_masses_by_direction_mₑ": {"along b": 3.9, "at 3° from a": 4.2, "at 3° from the normal to the ab plane": 24}, "electron_density_of_states_mass_mₑ": 5.1, "effective_density_of_conduction_states_at_300_K_per_cm3": 2.9e+20, "distance_to_the_next_conduction_band_of_its_spin_eV": 0.08, "hole_mass_mₑ": 6.5, "hole_masses_by_direction_mₑ": {"along b": 3.2, "at 3° from a": 7.3, "at 3° from the normal to the ab plane": "over 50"}, "hole_density_of_states_mass_mₑ": 9.5, "effective_density_of_valence_states_at_300_K_per_cm3": 7.3e+20, "distance_to_the_next_valence_band_of_its_spin_eV": 0.0}, "structure": {"cell": {"a": 4.924, "b": 4.886, "c": 9.222, "beta": 120.21}, "sites": [["Li", "4e", 0.2244, 0.0357, 0.7582], ["Ni", "2a", 0, 0, 0], ["Ni", "2d", 0.5, 0, 0.5], ["O", "4e", 0.4381, 0.1022, 0.0375], ["F", "4e", 0.1429, 0.0835, 0.2462], ["F", "4e", 0.2292, 0.6414, 0.0856]], "relaxed_in": "r²SCAN+U (U = 2.4 eV on Ni)", "starting_structure": "a calculated one from the Alexandria database"}, "ground_state": {"method": "r²SCAN+U", "program": "dft", "energy_above_hull_meV_per_atom": 121, "magnetic_order": "antiferromagnetic"}, "notes_on_the_results": {"notes": ["Holes: 3.22 mₑ along b, 7.33 at 3° from a and 77 at 3° from the normal to the ab plane, with a harmonic mean of 6.52. Their density-of-states mass, with all bands and valleys, is 9.49 mₑ. At the edge's own wavevector, the next band of its spin lies 0.03 eV lower. Among the states within 0.1 eV of the edge, that vertical distance falls to zero.", "The magnetic cell is twice as large as the crystal's primitive cell. That folds the bands, so the next band can be the same one, brought from another wavevector."], "on_the_method": {"known_error": "We have no test on magnets or on bands as narrow as its electrons' and holes', whose masses depend strongly on the functional and the U, and whose real carriers often hop as small polarons."}}, "run_times": {"this_property": ["r²SCAN+U single point with band energies, 8 runs (40 atoms, 96 k-points, spin-polarised): from 1.7 min (bands at 74 k-points) to 3.8 min (bands at 147 k-points) on 16 vCPUs (Intel Xeon), summing to 21 min.", "BoltzTraP2, band interpolation and Boltzmann transport (40 atoms, 26 bands, 598 irreducible k-points): 10 s on 4 vCPUs (AMD EPYC).", "Together these used 5.6 vCPU-hours."]}}